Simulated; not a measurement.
{"formula": "MgPd6Bi", "space_group": "P4/mmm", "property": "electron–phonon coupling and superconductivity", "method": {"name": "Harmonic phonons and their coupling to the electrons by linear response in PBEsol, with spin–orbit coupling, and then the isotropic Eliashberg equations, with an assumed μ* of 0.13, the conventional value (arXiv:cond-mat/9604124), which we take at the phonons' root mean square energy", "program": "dft", "known_error": "In our tests on 11 heavy superconductors it gave 0.4 to 3.4 times the measured transition temperatures, and typically 0.8 times."}, "notes": ["The mesh of phonons stands for a supercell 11 Å wide. The electrons' smearing of 0.4 eV, with which the phonons were calculated, can hide a weak charge-density wave. For the sums over the Fermi surface, the phonons and their coupling were interpolated onto a much denser mesh.", "A transition temperature of zero means that none was found down to 0.1 K.", "It's in PBEsol since we don't run r²SCAN's linear response with spin–orbit coupling."], "caution": "Some of these results are doubtful; see the notes after them.", "values": {"electron_phonon_coupling_lambda": 0.31, "lambda_by_the_element_that_moves": {"Mg": 0.01, "Pd": 0.24, "Bi": 0.06}, "three_lowest_branches_share_of_lambda_percent": 36, "most_strongly_coupled_share_of_the_zone_that_gives_half_of_lambda_percent": 32, "superconducting_temperature_K": 0.0, "superconducting_temperature_at_other_mu_star_K": {"0.10": 0, "0.16": 0}, "superconducting_temperature_anisotropic_K": 0.0, "sommerfeld_coefficient_with_phonon_enhancement_mJ_per_K2_per_mol_of_formula_units": 17, "states_of_both_spins_at_fermi_level_per_eV_per_atom": 0.69, "plasma_energy_eV": 3.5, "root_mean_square_fermi_speed_1e6_m_per_s": 0.33, "coupling_weighted_logarithmic_mean_phonon_energy_meV": 10, "coupling_weighted_root_mean_square_phonon_energy_meV": 12, "lambda_times_mean_square_phonon_energy_meV2": 47, "phonon_energy_below_which_half_of_lambda_lies_meV": 10, "highest_phonon_energy_meV": 32}, "structure": {"cell": {"a": 5.653, "c": 4.05}, "sites": [["Mg", "1a", 0, 0, 0], ["Pd", "2f", 0, 0.5, 0], ["Pd", "4k", 0.2438, 0.2438, 0.5], ["Bi", "1c", 0.5, 0.5, 0]], "relaxed_in": "r²SCAN", "starting_structure": "a calculated one from the Alexandria database"}, "ground_state": {"method": "r²SCAN", "program": "dft", "energy_above_hull_meV_per_atom": 0, "magnetic_order": "none"}, "notes_on_the_results": {"notes": ["The values aren't for the structure given, but for the one to which it relaxes again in PBEsol without spin–orbit coupling, where its volume is 2.2% smaller.", "The density of states is averaged over much less than 0.1 eV, and a mean over that range differs from it.", "With an eighth of the points on the mesh for the Fermi surface, λ comes out 2% lower. The density of states on the mesh for the Fermi surface is 7% above the converged one, so λ is probably about as much too high. The figure that is given for the states at the Fermi level is the converged one, and not the mesh's. There were 2 runs, in which the phonons' mesh, the k-points and the Fermi surface's mesh stood for supercells of the following widths. At 11, 34 and 90 Å, the Fermi surface wasn't well resolved, and λ was 0.31. The run at 11, 34 and 135 Å gave this result. The phonons' own mesh wasn't refined. At q = (0.5, 0, 0) and q = (0.5, 0, 0.5) in the reciprocal axes of the cell that is given, where a distortion would double the primitive cell, the phonons are merely interpolated, so an instability there could be missed."]}, "run_times": {"this_property": ["PBEsol single point, 2 runs (8 atoms): 5 s (72 k-points) and 10 s (686 k-points) on 4 vCPUs (Intel Xeon).", "PBEsol relaxation (8 atoms, 300 k-points, 6 steps): 14 s on 4 vCPUs (Intel Xeon).", "PBEsol+SOC DFPT electron–phonon coupling with its ground state, Boltzmann resistivity and Eliashberg equations, 2 runs (8 atoms, 216 k-points, 8-point q-mesh): 74 min (4,096-point fine k- and q-mesh) and 1.8 h (13,824-point fine k- and q-mesh) on 60 vCPUs (Intel Xeon).", "Together these used 181 vCPU-hours."]}}